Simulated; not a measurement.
{"subject": "InP with N on 3.12% of the P sites (6.1×10²⁰ cm⁻³)", "series": ["Dopants on 3.12% of the P sites of InP (6.1×10²⁰ cm⁻³)", "N on P in InP"], "host": {"name": "InP", "space_group": "F-43m", "conventional_vectors_ang": {"a": [5.886, 0.0, 0.0], "b": [0.0, 5.886, 0.0], "c": [0.0, 0.0, 5.886]}, "about": "Its lattice was relaxed beforehand in our DFT code, with r²SCAN+rVV10.", "conduction_edge_at": "Γ", "valence_edge_at": "Γ"}, "cell": {"about": "One neutral dopant in a periodic cell with the undoped lattice, so the dopants form an ordered array, all of them substitutional, with no pairs, clusters or compensating defects. It doesn't show whether so much can be dissolved, or how much of it would be active in a real sample. In particular, one neutral dopant can't form a negative DX centre by taking another's electron.", "formula": "In32P31N", "nearest_dopants_apart_ang": 11.8, "vectors_ang": [[11.771, 0.0, 0.0], [0.0, 11.771, 0.0], [0.0, 0.0, 11.771]]}, "structure": {"method": "r²SCAN in VASP 6.6.1 (our patched build), on a k-mesh of 3×3×3, through Γ, with our own optimiser. PBEsol first relaxed 6 starts with no symmetry in a cell of 64 atoms: the dopant on its site, with its neighbours moved out or in, with a bond broken in either of two ways, and shaken. r²SCAN then relaxed the lowest few there, each with the symmetry that it nearly had, and the best once more with no symmetry and a bond stretched. A form with less symmetry is taken only if it's lower by about 0.03 eV. In r²SCAN, a dopant whose valence differs from the replaced atom's began with a moment, and unless one is given lost it, or was lower without it. A hybrid's own relaxation, which wasn't run, might trap a carrier that this leaves free.", "site": "P site, beside 4 In", "point_group": "-43m", "keeps_the_site's_symmetry": true, "dopant's_move_ang": 0.0, "bonds_ang": ["In 2.252", "In 2.252", "In 2.252", "In 2.252"], "the_replaced_atom's_bonds_ang": ["In 2.549", "In 2.549", "In 2.549", "In 2.549"], "atoms_near_the_dopant_ang": ["N 0.000 0.000 0.000", "In -1.300 -1.300 -1.300", "In -1.300 1.300 1.300", "In 1.300 -1.300 1.300", "In 1.300 1.300 -1.300", "P -0.003 -2.885 -2.885", "P -2.885 -0.003 -2.885", "P -2.885 -2.885 -0.003", "P -0.003 2.885 2.885", "P 0.003 2.885 -2.885", "P 0.003 -2.885 2.885", "P 2.885 -0.003 2.885", "P 2.885 0.003 -2.885", "P 2.885 2.885 -0.003", "P 2.885 -2.885 0.003", "P -2.885 0.003 2.885", "P -2.885 2.885 0.003"]}, "lattice_strain": {"method": "r²SCAN in VASP 6.6.1 (our patched build): the doped cell's stress, less the undoped cell's and corrected for the plane waves' cutoff and the forces left on its atoms, over the host's stiffness. This is the strain that would free the cell, to first order, averaged over the dopant's orientations. It includes the free carriers' own effect. The bands below are at the undoped lattice, and the gap's further change is the undoped host's under this strain, in r²SCAN.", "known_error": "Against measured lattices, for 17 dopants in Si, Ge, diamond, GaAs, GaSb and two oxides, the median error in the strain over the dopants' density was 0.25 Å³, or 9%, with every sign right, which passed our check. In those oxides, Nb's in SrTiO₃ was 1% too large, and Sn's in In₂O₃ 37% too small. It has no layered host.", "mean_linear_strain_percent": -0.488, "linear_strain_over_the_dopants'_density_ang3": -7.96, "gap's_further_change_eV": 0.085}, "bands": {"method": "Each method is a self-consistent run in VASP 6.6.1 (our patched build) on the structure above, with a Gaussian smearing of 0.08 eV and no spin–orbit coupling. Our own script unfolds its orbitals by projecting them on the host's Bloch states. A doped cell's band edge is where most of the weight of the host's edge state has gone, so the dopant's own states may lie in the gap beyond it. Where the dopant splits degenerate states, an edge or valley is the mean of those that fold onto one k-point of the cell. Changes are from the same cell with no dopant, and an edge's own shift is against the mean potential at the cores of the host's atoms beyond the dopant's neighbours. A share on an atom is that of the weight within all the atoms' spheres. Carriers count as free where over half of their orbital (or 35%, if that gives a whole number of them) lies on the host's few states nearest the edge, or nearly all on its nearest dozen, and the edge itself holds some. Two filled orbitals that share one such state evenly count as one. The plane waves reach 430 eV, with the PAW files In_d_GW, N_GW and P_GW.", "known_error": "For 11 isovalent dopants in tetrahedral hosts and In₂O₃, HSE06's change of gap, with the lattice free, always had the measured sign, and a median error of 0.02 eV, or 18% (15 to 34% in the meta-GGAs). It missed our check on the differences between one host's dopants. In our tests on F in ZnO and Al in Si, a cutoff of 620 eV with finer grids moved the meta-GGAs' change of gap, Fermi level and mass by at most 1%. For Al in 54 atoms of Si, a finer k-mesh moved HSE06's by 3%, 1% and under 1%. The array's shape matters. For 147 dopants in two shapes of cell, scaled to one concentration, r²SCAN's change of gap differed by a median of 0.012 eV (28% of it), and for one in ten by over 0.04 eV, or more than its own size. ", "HSE06, a screened hybrid": {"k_mesh": "2×2×2, shifted off Γ", "spin": "It was run without spin.", "outcome": "It gives no free carriers.", "undoped_gap_eV": 1.397, "gap_change_eV": -0.355, "conduction_edge": {"shift_eV": -0.38, "weight_kept_percent": 75, "on_the_dopant_percent": 4.3, "split_between": [{"shift_eV": -0.38, "weight_percent": 75}, {"shift_eV": 0.567, "weight_percent": 19}]}, "valence_edge": {"shift_eV": -0.026, "weight_kept_percent": 97, "on_the_dopant_percent": 1.4}, "gap_between_the_cell's_filled_and_empty_bands_at_the_k_points_run_eV": 1.043, "conduction_band_at_the_level_that_one_electron_for_each_dopant_would_reach": {"slope_over_the_undoped_band's": 0.91, "with_only_the_seven_nearest_put_down_to_the_array": 0.91, "with_the_array's_own_slowing": 0.9, "weight_kept_percent": 91, "on_the_dopant_percent": 1.6, "mostly_in_its_shell": "s", "on_the_replaced_atom_when_undoped_percent": 1.2}}, "r²SCAN, a meta-GGA": {"k_mesh": "6×6×6, shifted off Γ", "spin": "It was run without spin.", "outcome": "It gives no free carriers.", "gap_change_eV": -0.375, "conduction_edge": {"shift_eV": -0.399, "weight_kept_percent": 72, "on_the_dopant_percent": 4.2, "split_between": [{"shift_eV": -0.399, "weight_percent": 72}, {"shift_eV": 0.502, "weight_percent": 23}]}, "valence_edge": {"shift_eV": -0.025, "weight_kept_percent": 97, "on_the_dopant_percent": 1.5}, "gap_between_the_cell's_filled_and_empty_bands_at_the_k_points_run_eV": 0.708, "conduction_band_at_the_level_that_one_electron_for_each_dopant_would_reach": {"slope_over_the_undoped_band's": 0.96, "with_only_the_seven_nearest_put_down_to_the_array": 0.96, "with_the_array's_own_slowing": 0.96, "weight_kept_percent": 91, "on_the_dopant_percent": 1.6, "mostly_in_its_shell": "s", "on_the_replaced_atom_when_undoped_percent": 1.1}}, "TASK, a meta-GGA made for band gaps": {"k_mesh": "6×6×6, shifted off Γ", "spin": "It was run without spin.", "outcome": "It gives no free carriers.", "gap_change_eV": -0.496, "conduction_edge": {"shift_eV": -0.523, "weight_kept_percent": 61, "on_the_dopant_percent": 6.0, "split_between": [{"shift_eV": -0.523, "weight_percent": 61}, {"shift_eV": 0.351, "weight_percent": 32}]}, "valence_edge": {"shift_eV": -0.028, "weight_kept_percent": 97, "on_the_dopant_percent": 1.5}, "gap_between_the_cell's_filled_and_empty_bands_at_the_k_points_run_eV": 1.339}, "LAK, a meta-GGA made for gaps and bonding": {"k_mesh": "6×6×6, shifted off Γ", "spin": "It was run without spin.", "outcome": "It gives no free carriers.", "gap_change_eV": -0.454, "conduction_edge": {"shift_eV": -0.475, "weight_kept_percent": 64, "on_the_dopant_percent": 5.0, "split_between": [{"shift_eV": -0.475, "weight_percent": 64}, {"shift_eV": 0.424, "weight_percent": 29}]}, "valence_edge": {"shift_eV": -0.021, "weight_kept_percent": 97, "on_the_dopant_percent": 1.5}, "gap_between_the_cell's_filled_and_empty_bands_at_the_k_points_run_eV": 1.151}}, "run_times": ["PBEsol relaxation of a doped cell in VASP, 6 runs (64 atoms): 178 to 399 s each on 16 vCPUs (AMD EPYC, Intel Xeon).", "r²SCAN relaxation of a doped cell in VASP, 2 runs (64 atoms): 634 to 2,591 s each on 32 vCPUs (AMD EPYC).", "r²SCAN stress of the doped cell in VASP (64 atoms): 1,749 s on 32 vCPUs (AMD EPYC).", "r²SCAN stress of the undoped cell in VASP (64 atoms): 2,701 s on 32 vCPUs (AMD EPYC).", "r²SCAN bands of the doped cell in VASP (64 atoms): 1,464 s on 32 vCPUs (AMD EPYC).", "r²SCAN bands of the undoped cell in VASP (64 atoms): 2,299 s on 32 vCPUs (AMD EPYC).", "TASK bands of the doped cell in VASP (64 atoms): 2,985 s on 32 vCPUs (Intel Xeon).", "TASK bands of the undoped cell in VASP (64 atoms): 1,338 s on 32 vCPUs (AMD EPYC).", "LAK bands of the doped cell in VASP (64 atoms): 1,525 s on 32 vCPUs (AMD EPYC).", "LAK bands of the undoped cell in VASP (64 atoms): 1,825 s on 32 vCPUs (AMD EPYC).", "HSE06 bands of the doped cell in VASP (64 atoms): 8,730 s on 32 vCPUs (AMD EPYC).", "HSE06 bands of the undoped cell in VASP (64 atoms): 7,069 s on 32 vCPUs (AMD EPYC)."]}